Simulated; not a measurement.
{"material": "amorphous Si₁O₁.₄₅N₀.₃₆ on InAs", "family": "amorphous insulators on silicon, germanium and other cubic channels", "design": {"channel": "InAs", "host": "Si", "guest": null, "share": 0.5, "nitrogen": 0.2}, "what": "one periodic stack of amorphous Si₁O₁.₄₅N₀.₃₆ and InAs(001), with two interfaces", "formula": "In48As40N26O101Si64", "method": "A stack is periodic, with two abrupt interfaces on InAs(001), and has no native oxide, interlayer, hydrogen or fixed charge. Both of the channel's faces end in In. The insulator has just enough extra anions to take the electrons of the faces' cut bonds. The insulator was melted and quenched between the faces by the learned potential PET-MAD, with every mass set to 25 u, under restraints that keep the channel whole, its back bonds free of anions, the anions apart and the film unpolarised. Then r²SCAN relaxed it for up to about eight steps at one k-point, with the channel's inner planes held, and lined up the two sides by the potentials at their atoms. The insulator's edges are medians over 6 cells of the glass alone, which PET-MAD quenched and r²SCAN relaxed. They are from PBE0 with 1/ε∞ of exact exchange, in one snapshot of PET-MAD's zero-point and 300 K vibrations. The channel's edges are HSE06's at r²SCAN's lattice, with the valence edge raised as spin–orbit coupling raises r²SCAN's. The code is our DFT code, but for the channel's lattice and spin–orbit shift and the glass's ε∞, which are VASP's.", "check_against_measurements": {"summary": "This method failed its check, against internal photoemission from one group on 12 channels and photoemission from seven groups on silicon. Between channels, a change in the insulator's conduction edge over the channel's valence edge was 0.68 eV off (root mean square), where 0.5 was allowed and predicting no change gives 0.70. A change of insulator was 0.69 eV off for electrons, against 0.64, and 0.87 for holes, against 0.92. Without silica, both were about twice as far off as predicting no change. Against internal photoemission, the conduction edges of insulators other than silica lay 0.5 eV too low on silicon, on average, and 0.5 eV too high on germanium. Barriers for holes were 0.7 eV too high on average, and Al₂O₃'s and HfO₂'s on silicon 0.9 to 2.3 eV too high. Nine of the alloy channels weren't compared, SiGe among them. The channel's gap, which the barrier for electrons subtracts, is unchecked, as are the density, the permittivity and the bonds.", "properties": {}}, "caveats": ["The potential feels no long-range field, and it sets where the ions near the interface end up, and so the interface's dipole. Melting eight pairs again in r²SCAN moved their mean barriers by up to 0.7 eV, and the standard errors leave that out.", "A stack has a gap if r²SCAN gives it over 0.3 eV at its one k-point. The others are averaged in, and the mean is unsound if they are the majority.", "By our own rule, a cell is partly crystallised if its cations' strongest Bragg peak is over half a perfect crystal's. Glassy ones have 0.15 to 0.4 of it, and some lie between.", "The hybrid's gaps of these glasses can miss those of real films by about 2 eV either way. Silica's is 9.9 eV against a measured 8.9 (Afanas'ev and Stesmans, 2000)."], "this_stack": {"electron_barrier_ev": 4.122, "hole_barrier_ev": 3.038, "r2scan_gap_at_one_k_point_ev": 1.028}, "mean_of_all_stacks": {"electron_barrier_ev": 4.679, "hole_barrier_ev": 2.483, "percent_with_a_gap": 50.0}, "partly_crystallised": false, "strongest_bragg_peak_of_the_cations": 0.257, "mean_atom_of_the_channel_faces": {"bonds_to_insulator_anions": 2.25, "bonds_to_insulator_cations": 0.312, "bonds_along_the_face": 0.0, "share_with_under_four_bonds": 0.062}, "largest_force_left_ev_angstrom": 0.974, "quench_ps": 13.8, "structure_from_learned_potential": {"lattice_angstrom": [[12.219, 0.0, 0.0], [0.0, 12.219, 0.0], [0.0, 0.0, 33.976]], "sites_fractional": [["In", 0.9922, 0.9766, 0.4476], ["In", 0.297, 0.2749, 0.4418], ["In", 0.0137, 0.5217, 0.4518], ["In", 0.2316, 0.7254, 0.4698], ["In", 0.542, 0.0121, 0.4391], ["In", 0.7518, 0.2542, 0.4568], ["In", 0.4903, 0.4694, 0.4403], ["In", 0.7693, 0.8103, 0.4523], ["As", 0.1287, 0.3778, 0.4058], ["As", 0.3774, 0.1116, 0.4018], ["As", 0.1354, 0.8599, 0.4094], ["As", 0.3629, 0.6244, 0.411], ["As", 0.6493, 0.3788, 0.401], ["As", 0.878, 0.1289, 0.4076], ["As", 0.6431, 0.875, 0.3938], ["As", 0.8801, 0.6431, 0.4079], ["In", 0.0012, 0.2509, 0.3606], ["In", 0.2435, 0.9918, 0.3597], ["In", 0.0053, 0.754, 0.3596], ["In", 0.2501, 0.5041, 0.3597], ["In", 0.507, 0.2527, 0.3601], ["In", 0.7641, 0.0144, 0.3563], ["In", 0.4933, 0.7421, 0.3611], ["In", 0.7639, 0.5141, 0.3591], ["As", 0.125, 0.125, 0.3147], ["As", 0.375, 0.375, 0.3147], ["As", 0.125, 0.625, 0.3147], ["As", 0.375, 0.875, 0.3147], ["As", 0.625, 0.125, 0.3147], ["As", 0.875, 0.375, 0.3147], ["As", 0.625, 0.625, 0.3147], ["As", 0.875, 0.875, 0.3147], ["In", 0.0, 0.0, 0.2697], ["In", 0.25, 0.25, 0.2697], ["In", 0.0, 0.5, 0.2697], ["In", 0.25, 0.75, 0.2697], ["In", 0.5, 0.0, 0.2697], ["In", 0.75, 0.25, 0.2697], ["In", 0.5, 0.5, 0.2697], ["In", 0.75, 0.75, 0.2697], ["As", 0.125, 0.375, 0.2248], ["As", 0.375, 0.125, 0.2248], ["As", 0.125, 0.875, 0.2248], ["As", 0.375, 0.625, 0.2248], ["As", 0.625, 0.375, 0.2248], ["As", 0.875, 0.125, 0.2248], ["As", 0.625, 0.875, 0.2248], ["As", 0.875, 0.625, 0.2248], ["In", 0.0, 0.25, 0.1798], ["In", 0.25, 0.0, 0.1798], ["In", 0.0, 0.75, 0.1798], ["In", 0.25, 0.5, 0.1798], ["In", 0.5, 0.25, 0.1798], ["In", 0.75, 0.0, 0.1798], ["In", 0.5, 0.75, 0.1798], ["In", 0.75, 0.5, 0.1798], ["As", 0.125, 0.125, 0.1349], ["As", 0.375, 0.375, 0.1349], ["As", 0.125, 0.625, 0.1349], ["As", 0.375, 0.875, 0.1349], ["As", 0.625, 0.125, 0.1349], ["As", 0.875, 0.375, 0.1349], ["As", 0.625, 0.625, 0.1349], ["As", 0.875, 0.875, 0.1349], ["In", 0.9911, 0.0118, 0.0903], ["In", 0.2518, 0.2435, 0.0916], ["In", 0.9967, 0.5013, 0.09], ["In", 0.2503, 0.7461, 0.093], ["In", 0.4991, 0.0044, 0.091], ["In", 0.7542, 0.2487, 0.0882], ["In", 0.5015, 0.4994, 0.0916], ["In", 0.7556, 0.7505, 0.0893], ["As", 0.1273, 0.3701, 0.0492], ["As", 0.3606, 0.1088, 0.0433], ["As", 0.1157, 0.869, 0.0519], ["As", 0.375, 0.6257, 0.0476], ["As", 0.6293, 0.3829, 0.0435], ["As", 0.8886, 0.1419, 0.039], ["As", 0.6395, 0.8961, 0.0486], ["As", 0.8832, 0.6292, 0.0432], ["In", 0.0158, 0.2803, 0.9921], ["In", 0.2593, 0.9387, 0.0023], ["In", 0.0188, 0.7558, 0.9955], ["In", 0.2659, 0.4774, 0.0077], ["In", 0.4747, 0.2636, 0.0133], ["In", 0.7795, 0.9948, 0.9992], ["In", 0.5044, 0.7668, 0.0128], ["In", 0.7147, 0.5577, 0.0033], ["O", 0.843, 0.1128, 0.8727], ["O", 0.3202, 0.4594, 0.6294], ["O", 0.1485, 0.5415, 0.8835], ["O", 0.5529, 0.6804, 0.7291], ["O", 0.0075, 0.1078, 0.6554], ["Si", 0.9664, 0.1751, 0.5169], ["O", 0.7321, 0.8517, 0.6175], ["O", 0.2203, 0.2596, 0.8102], ["N", 0.9127, 0.8963, 0.9022], ["O", 0.8597, 0.1334, 0.6996], ["Si", 0.5188, 0.7074, 0.7755], ["N", 0.6491, 0.2456, 0.7209], ["N", 0.9359, 0.6837, 0.6995], ["Si", 0.0636, 0.3491, 0.5823], ["Si", 0.4895, 0.0656, 0.6303], ["Si", 0.8044, 0.3973, 0.622], ["Si", 0.5833, 0.1129, 0.8148], ["O", 0.7516, 0.9687, 0.5544], ["Si", 0.1661, 0.2167, 0.5182], ["Si", 0.8779, 0.0317, 0.9101], ["N", 0.4525, 0.0432, 0.9243], ["O", 0.3763, 0.9901, 0.5349], ["Si", 0.697, 0.5561, 0.7894], ["Si", 0.8647, 0.8058, 0.9374], ["O", 0.9512, 0.6806, 0.778], ["Si", 0.3854, 0.1153, 0.5498], ["Si", 0.6249, 0.6307, 0.5032], ["O", 0.3737, 0.3571, 0.9765], ["Si", 0.7212, 0.9759, 0.6007], ["Si", 0.9674, 0.8052, 0.6767], ["Si", 0.4341, 0.9128, 0.9318], ["N", 0.1291, 0.4563, 0.6665], ["Si", 0.1334, 0.9315, 0.8054], ["O", 0.0787, 0.1452, 0.4904], ["O", 0.5416, 0.3488, 0.6568], ["O", 0.8728, 0.4761, 0.8933], ["Si", 0.5378, 0.9616, 0.7741], ["O", 0.4896, 0.1703, 0.5271], ["Si", 0.9449, 0.363, 0.7439], ["O", 0.3876, 0.7971, 0.6987], ["O", 0.2204, 0.9758, 0.7233], ["O", 0.2751, 0.284, 0.6718], ["O", 0.6012, 0.6237, 0.9034], ["N", 0.7248, 0.6802, 0.6691], ["Si", 0.5456, 0.8051, 0.4938], ["O", 0.5021, 0.9645, 0.7282], ["Si", 0.3662, 0.5678, 0.6512], ["Si", 0.188, 0.087, 0.7484], ["O", 0.2816, 0.1726, 0.7386], ["O", 0.8258, 0.295, 0.7465], ["N", 0.1156, 0.4589, 0.557], ["N", 0.6525, 0.318, 0.5044], ["Si", 0.8224, 0.5956, 0.5268], ["Si", 0.6506, 0.7764, 0.643], ["O", 0.7258, 0.4782, 0.9459], ["O", 0.8092, 0.0528, 0.624], ["N", 0.18, 0.0598, 0.798], ["Si", 0.9748, 0.61, 0.739], ["Si", 0.1702, 0.3584, 0.7846], ["Si", 0.2306, 0.5458, 0.9202], ["O", 0.3247, 0.4556, 0.9103], ["O", 0.1706, 0.3071, 0.6069], ["Si", 0.4368, 0.7123, 0.5938], ["N", 0.3793, 0.6843, 0.7722], ["Si", 0.8402, 0.4088, 0.9332], ["O", 0.2199, 0.7569, 0.7428], ["N", 0.4388, 0.3263, 0.4696], ["Si", 0.8713, 0.9465, 0.5341], ["N", 0.1526, 0.5687, 0.4957], ["O", 0.6896, 0.4823, 0.6231], ["O", 0.0506, 0.248, 0.5482], ["O", 0.8035, 0.2874, 0.9176], ["Si", 0.9928, 0.4133, 0.6582], ["O", 0.557, 0.1323, 0.8607], ["O", 0.5955, 0.8474, 0.6777], ["Si", 0.6793, 0.3077, 0.766], ["O", 0.6456, 0.2199, 0.7993], ["O", 0.7811, 0.0367, 0.9418], ["O", 0.7695, 0.3617, 0.5746], ["Si", 0.2096, 0.4538, 0.519], ["N", 0.7761, 0.3006, 0.6553], ["O", 0.5528, 0.7393, 0.6143], ["O", 0.2797, 0.6693, 0.9218], ["Si", 0.9207, 0.6334, 0.8215], ["O", 0.3861, 0.8092, 0.5689], ["Si", 0.4584, 0.4955, 0.5422], ["O", 0.4256, 0.2568, 0.9076], ["O", 0.8332, 0.6671, 0.5671], ["Si", 0.2632, 0.7373, 0.7922], ["O", 0.5155, 0.1458, 0.6671], ["Si", 0.6659, 0.6232, 0.7116], ["O", 0.1726, 0.5215, 0.9615], ["Si", 0.2226, 0.7897, 0.9211], ["N", 0.6627, 0.4302, 0.7812], ["O", 0.5425, 0.4092, 0.5618], ["Si", 0.6255, 0.4971, 0.9119], ["Si", 0.3094, 0.2871, 0.7178], ["O", 0.5332, 0.8231, 0.9248], ["Si", 0.5364, 0.2459, 0.4915], ["O", 0.0709, 0.1327, 0.7311], ["O", 0.5205, 0.5406, 0.5011], ["O", 0.7422, 0.7718, 0.9255], ["O", 0.5994, 0.1585, 0.4607], ["O", 0.883, 0.2522, 0.4963], ["O", 0.4696, 0.0648, 0.7932], ["O", 0.4968, 0.5548, 0.6536], ["Si", 0.0561, 0.5716, 0.5352], ["O", 0.2006, 0.4583, 0.813], ["N", 0.2088, 0.8304, 0.5155], ["O", 0.9335, 0.8637, 0.5663], ["O", 0.0451, 0.9223, 0.8395], ["O", 0.6454, 0.4968, 0.6997], ["Si", 0.4769, 0.8937, 0.6893], ["N", 0.8008, 0.5627, 0.8242], ["O", 0.5888, 0.7329, 0.5323], ["O", 0.5273, 0.4315, 0.9319], ["Si", 0.0707, 0.1844, 0.9082], ["O", 0.9157, 0.4908, 0.7415], ["O", 0.1052, 0.5732, 0.7364], ["Si", 0.1892, 0.5003, 0.7102], ["Si", 0.6201, 0.7258, 0.9339], ["O", 0.1733, 0.8248, 0.9645], ["Si", 0.2286, 0.1464, 0.8353], ["Si", 0.7937, 0.4514, 0.8547], ["Si", 0.3378, 0.6969, 0.7232], ["Si", 0.6695, 0.3906, 0.5453], ["O", 0.1518, 0.1392, 0.8743], ["O", 0.4163, 0.8224, 0.492], ["N", 0.8986, 0.9163, 0.6801], ["Si", 0.41, 0.3709, 0.9294], ["N", 0.9598, 0.3599, 0.6131], ["N", 0.231, 0.3881, 0.7395], ["O", 0.3364, 0.4576, 0.531], ["O", 0.5829, 0.7033, 0.4631], ["Si", 0.2252, 0.3745, 0.6419], ["N", 0.6089, 0.673, 0.9798], ["N", 0.8786, 0.9042, 0.4869], ["N", 0.9874, 0.3171, 0.6981], ["Si", 0.7737, 0.2491, 0.6982], ["O", 0.6515, 0.0062, 0.7954], ["O", 0.099, 0.8234, 0.6855], ["Si", 0.0053, 0.8339, 0.8723], ["O", 0.5276, 0.8348, 0.7877], ["O", 0.1207, 0.7926, 0.8909], ["O", 0.9141, 0.4032, 0.9715], ["O", 0.4075, 0.8835, 0.9804], ["N", 0.2711, 0.1787, 0.5403], ["O", 0.6014, 0.024, 0.6092], ["O", 0.9311, 0.7313, 0.6312], ["Si", 0.4442, 0.1323, 0.8881], ["N", 0.3024, 0.5832, 0.6972], ["O", 0.9413, 0.7322, 0.8519], ["O", 0.3209, 0.8712, 0.9095], ["O", 0.4399, 0.2966, 0.7209], ["Si", 0.138, 0.55, 0.8372], ["O", 0.5911, 0.6325, 0.8039], ["O", 0.1884, 0.6628, 0.8192], ["Si", 0.9375, 0.7401, 0.5814], ["O", 0.4295, 0.9627, 0.6527], ["O", 0.0106, 0.5382, 0.8283], ["O", 0.7032, 0.527, 0.5326], ["O", 0.1218, 0.2402, 0.9471], ["O", 0.4482, 0.5991, 0.5698], ["O", 0.0727, 0.8872, 0.7647], ["O", 0.3471, 0.1257, 0.854], ["O", 0.6137, 0.913, 0.4848], ["O", 0.8738, 0.8596, 0.9825], ["O", 0.9325, 0.0654, 0.539], ["O", 0.9932, 0.0866, 0.9258], ["O", 0.2465, 0.8577, 0.8101], ["O", 0.9503, 0.7055, 0.9429], ["O", 0.669, 0.4418, 0.8722], ["O", 0.3466, 0.6805, 0.6277], ["Si", 0.8571, 0.6321, 0.662], ["Si", 0.5976, 0.4673, 0.6561], ["Si", 0.1481, 0.8663, 0.7262], ["O", 0.4126, 0.1175, 0.5973], ["N", 0.8826, 0.5018, 0.6536], ["Si", 0.3338, 0.8659, 0.5291], ["Si", 0.8904, 0.0367, 0.6607], ["O", 0.0376, 0.3404, 0.7771], ["O", 0.1848, 0.3372, 0.4954], ["O", 0.992, 0.2681, 0.8838], ["O", 0.7427, 0.6263, 0.7504], ["Si", 0.8626, 0.2441, 0.8767], ["N", 0.9377, 0.5411, 0.5116], ["Si", 0.5374, 0.2573, 0.691], ["O", 0.8258, 0.3259, 0.841], ["O", 0.0441, 0.6731, 0.5663], ["O", 0.7581, 0.6653, 0.4925], ["Si", 0.9965, 0.1786, 0.6955]]}, "structure_after_r2scan": {"lattice_angstrom": [[12.219, 0.0, 0.0], [0.0, 12.219, 0.0], [0.0, 0.0, 33.976]], "sites_fractional": [["In", 0.0435, 0.9431, 0.4683], ["In", 0.2913, 0.2578, 0.4473], ["In", 0.0093, 0.5132, 0.4488], ["In", 0.2214, 0.7223, 0.4626], ["In", 0.5318, 0.0129, 0.4369], ["In", 0.7491, 0.2476, 0.4546], ["In", 0.4821, 0.4632, 0.439], ["In", 0.7843, 0.8075, 0.4492], ["As", 0.1273, 0.3674, 0.4059], ["As", 0.3729, 0.1117, 0.3999], ["As", 0.1323, 0.8567, 0.4051], ["As", 0.3591, 0.6184, 0.409], ["As", 0.6463, 0.3791, 0.4012], ["As", 0.885, 0.1149, 0.4123], ["As", 0.645, 0.8763, 0.3952], ["As", 0.88, 0.6399, 0.4064], ["In", 0.9915, 0.2418, 0.3628], ["In", 0.2415, 0.9907, 0.3584], ["In", 0.0014, 0.7517, 0.3579], ["In", 0.2442, 0.4974, 0.3597], ["In", 0.5065, 0.2532, 0.3601], ["In", 0.7679, 0.0184, 0.3584], ["In", 0.4947, 0.7424, 0.3625], ["In", 0.76, 0.5113, 0.3586], ["As", 0.125, 0.125, 0.3147], ["As", 0.375, 0.375, 0.3147], ["As", 0.125, 0.625, 0.3147], ["As", 0.375, 0.875, 0.3147], ["As", 0.625, 0.125, 0.3147], ["As", 0.875, 0.375, 0.3147], ["As", 0.625, 0.625, 0.3147], ["As", 0.875, 0.875, 0.3147], ["In", 0.0, 0.0, 0.2697], ["In", 0.25, 0.25, 0.2697], ["In", 0.0, 0.5, 0.2697], ["In", 0.25, 0.75, 0.2697], ["In", 0.5, 0.0, 0.2697], ["In", 0.75, 0.25, 0.2697], ["In", 0.5, 0.5, 0.2697], ["In", 0.75, 0.75, 0.2697], ["As", 0.125, 0.375, 0.2248], ["As", 0.375, 0.125, 0.2248], ["As", 0.125, 0.875, 0.2248], ["As", 0.375, 0.625, 0.2248], ["As", 0.625, 0.375, 0.2248], ["As", 0.875, 0.125, 0.2248], ["As", 0.625, 0.875, 0.2248], ["As", 0.875, 0.625, 0.2248], ["In", 0.0, 0.25, 0.1798], ["In", 0.25, 0.0, 0.1798], ["In", 0.0, 0.75, 0.1798], ["In", 0.25, 0.5, 0.1798], ["In", 0.5, 0.25, 0.1798], ["In", 0.75, 0.0, 0.1798], ["In", 0.5, 0.75, 0.1798], ["In", 0.75, 0.5, 0.1798], ["As", 0.125, 0.125, 0.1349], ["As", 0.375, 0.375, 0.1349], ["As", 0.125, 0.625, 0.1349], ["As", 0.375, 0.875, 0.1349], ["As", 0.625, 0.125, 0.1349], ["As", 0.875, 0.375, 0.1349], ["As", 0.625, 0.625, 0.1349], ["As", 0.875, 0.875, 0.1349], ["In", 0.984, 0.0185, 0.0895], ["In", 0.2543, 0.2399, 0.0907], ["In", 0.9934, 0.5037, 0.0899], ["In", 0.2445, 0.7519, 0.0923], ["In", 0.4972, 0.0049, 0.0905], ["In", 0.7556, 0.2464, 0.0873], ["In", 0.5003, 0.4995, 0.0909], ["In", 0.7494, 0.7556, 0.0888], ["As", 0.1242, 0.3694, 0.0492], ["As", 0.3566, 0.1039, 0.0407], ["As", 0.1034, 0.8693, 0.0515], ["As", 0.3714, 0.6295, 0.0474], ["As", 0.6273, 0.3832, 0.0422], ["As", 0.8949, 0.1535, 0.0381], ["As", 0.6329, 0.8979, 0.0459], ["As", 0.8715, 0.6267, 0.0427], ["In", 0.0472, 0.3341, 0.9795], ["In", 0.2401, 0.9357, 0.999], ["In", 0.996, 0.7572, 0.9957], ["In", 0.2671, 0.4791, 0.0085], ["In", 0.473, 0.2614, 0.0133], ["In", 0.7792, 0.0083, 0.0006], ["In", 0.4953, 0.7703, 0.0104], ["In", 0.7025, 0.5585, 0.0007], ["O", 0.8282, 0.1101, 0.8714], ["O", 0.2963, 0.4621, 0.6261], ["O", 0.1245, 0.5181, 0.8826], ["O", 0.5266, 0.6792, 0.7268], ["O", 0.9786, 0.0972, 0.6531], ["Si", 0.9516, 0.1679, 0.5178], ["O", 0.7025, 0.8415, 0.613], ["O", 0.1968, 0.2531, 0.805], ["N", 0.8949, 0.8951, 0.9023], ["O", 0.8294, 0.1246, 0.6965], ["Si", 0.4941, 0.702, 0.7735], ["N", 0.6221, 0.2397, 0.718], ["N", 0.9029, 0.6722, 0.697], ["Si", 0.0516, 0.3445, 0.5803], ["Si", 0.4636, 0.0597, 0.626], ["Si", 0.7683, 0.3954, 0.6216], ["Si", 0.5604, 0.1051, 0.8127], ["O", 0.7343, 0.9617, 0.5514], ["Si", 0.1504, 0.2134, 0.5146], ["Si", 0.8644, 0.0321, 0.9097], ["N", 0.4148, 0.0271, 0.9185], ["O", 0.3656, 0.9817, 0.5284], ["Si", 0.6734, 0.5498, 0.7862], ["Si", 0.842, 0.8082, 0.9379], ["O", 0.9266, 0.6737, 0.775], ["Si", 0.3758, 0.108, 0.543], ["Si", 0.6065, 0.6352, 0.5001], ["O", 0.3658, 0.3535, 0.9765], ["Si", 0.6949, 0.9669, 0.5971], ["Si", 0.9374, 0.7945, 0.6759], ["Si", 0.4053, 0.897, 0.9278], ["N", 0.1054, 0.4488, 0.6633], ["Si", 0.112, 0.9247, 0.8046], ["O", 0.0617, 0.1338, 0.4898], ["O", 0.5058, 0.3485, 0.6568], ["O", 0.8525, 0.4754, 0.8889], ["Si", 0.5136, 0.9556, 0.7717], ["O", 0.4855, 0.1618, 0.5242], ["Si", 0.9183, 0.3543, 0.7407], ["O", 0.3587, 0.7943, 0.6973], ["O", 0.1883, 0.965, 0.7202], ["O", 0.2588, 0.2841, 0.6683], ["O", 0.5927, 0.6202, 0.9003], ["N", 0.6939, 0.6729, 0.6649], ["Si", 0.5145, 0.802, 0.4918], ["O", 0.48, 0.9592, 0.7256], ["Si", 0.3377, 0.5697, 0.6493], ["Si", 0.1573, 0.0774, 0.7448], ["O", 0.2474, 0.1632, 0.7321], ["O", 0.7993, 0.2857, 0.7436], ["N", 0.0963, 0.457, 0.554], ["N", 0.6451, 0.317, 0.5025], ["Si", 0.8063, 0.5963, 0.5223], ["Si", 0.6179, 0.7698, 0.6387], ["O", 0.709, 0.4738, 0.9435], ["O", 0.7804, 0.0426, 0.622], ["N", 0.1587, 0.0517, 0.7945], ["Si", 0.9458, 0.6004, 0.7364], ["Si", 0.1434, 0.3527, 0.7811], ["Si", 0.2041, 0.5212, 0.9199], ["O", 0.3061, 0.4423, 0.909], ["O", 0.1644, 0.3046, 0.6017], ["Si", 0.3981, 0.7144, 0.5901], ["N", 0.3552, 0.6772, 0.7706], ["Si", 0.8247, 0.4103, 0.9294], ["O", 0.1933, 0.748, 0.7428], ["N", 0.4342, 0.3214, 0.4683], ["Si", 0.8587, 0.9407, 0.5354], ["N", 0.1414, 0.5711, 0.4942], ["O", 0.6555, 0.4776, 0.6227], ["O", 0.0433, 0.2392, 0.5468], ["O", 0.7911, 0.2868, 0.9156], ["Si", 0.9696, 0.4028, 0.6543], ["O", 0.5349, 0.122, 0.8588], ["O", 0.5662, 0.8409, 0.674], ["Si", 0.6552, 0.3002, 0.7635], ["O", 0.6229, 0.2116, 0.7967], ["O", 0.7701, 0.0417, 0.9421], ["O", 0.7503, 0.3706, 0.5733], ["Si", 0.193, 0.4529, 0.5171], ["N", 0.7485, 0.2925, 0.6522], ["O", 0.5152, 0.7451, 0.6095], ["O", 0.2391, 0.6475, 0.927], ["Si", 0.896, 0.632, 0.8192], ["O", 0.332, 0.8042, 0.5651], ["Si", 0.439, 0.4979, 0.5391], ["O", 0.4116, 0.2464, 0.9077], ["O", 0.8164, 0.6662, 0.563], ["Si", 0.2405, 0.7289, 0.7921], ["O", 0.4925, 0.1434, 0.6614], ["Si", 0.638, 0.6207, 0.709], ["O", 0.1519, 0.48, 0.9615], ["Si", 0.1916, 0.7718, 0.9211], ["N", 0.6411, 0.4228, 0.7791], ["O", 0.526, 0.4147, 0.5587], ["Si", 0.6095, 0.4925, 0.9093], ["Si", 0.2828, 0.2798, 0.7151], ["O", 0.5068, 0.8107, 0.9211], ["Si", 0.5331, 0.242, 0.4897], ["O", 0.0375, 0.1206, 0.729], ["O", 0.5032, 0.5427, 0.4986], ["O", 0.7178, 0.783, 0.9254], ["O", 0.596, 0.1574, 0.4578], ["O", 0.8714, 0.2492, 0.4982], ["O", 0.4462, 0.0594, 0.7907], ["O", 0.4687, 0.559, 0.6514], ["Si", 0.0394, 0.5713, 0.5326], ["O", 0.1721, 0.4524, 0.8096], ["N", 0.1766, 0.8541, 0.5025], ["O", 0.9174, 0.8619, 0.5694], ["O", 0.0292, 0.9176, 0.8404], ["O", 0.6134, 0.4939, 0.6987], ["Si", 0.4494, 0.8896, 0.6868], ["N", 0.778, 0.5577, 0.8205], ["O", 0.5675, 0.7343, 0.5298], ["O", 0.5088, 0.4299, 0.9285], ["Si", 0.0572, 0.181, 0.9035], ["O", 0.8865, 0.4813, 0.7381], ["O", 0.0761, 0.565, 0.7332], ["Si", 0.1627, 0.4941, 0.7075], ["Si", 0.6015, 0.7222, 0.9313], ["O", 0.146, 0.8188, 0.9632], ["Si", 0.2078, 0.1416, 0.8306], ["Si", 0.7723, 0.4463, 0.8509], ["Si", 0.3118, 0.6924, 0.7221], ["Si", 0.6529, 0.3945, 0.5423], ["O", 0.1297, 0.129, 0.8687], ["O", 0.3808, 0.7963, 0.4917], ["N", 0.8694, 0.906, 0.678], ["Si", 0.3955, 0.3618, 0.9286], ["N", 0.9484, 0.345, 0.6104], ["N", 0.2048, 0.3816, 0.7362], ["O", 0.3209, 0.4489, 0.5271], ["O", 0.5598, 0.7065, 0.4605], ["Si", 0.2061, 0.3729, 0.6389], ["N", 0.5902, 0.6667, 0.9768], ["N", 0.8826, 0.8952, 0.4892], ["N", 0.9607, 0.3081, 0.6951], ["Si", 0.7457, 0.2406, 0.6951], ["O", 0.6277, 0.9987, 0.7929], ["O", 0.0683, 0.8088, 0.6859], ["Si", 0.9814, 0.8281, 0.8715], ["O", 0.5006, 0.8296, 0.7857], ["O", 0.0915, 0.7729, 0.89], ["O", 0.9056, 0.4142, 0.9658], ["O", 0.3843, 0.8724, 0.9769], ["N", 0.2676, 0.1717, 0.5254], ["O", 0.5739, 0.0146, 0.6043], ["O", 0.9058, 0.7211, 0.6294], ["Si", 0.4201, 0.1243, 0.8852], ["N", 0.2747, 0.5804, 0.6952], ["O", 0.9119, 0.7341, 0.8485], ["O", 0.2946, 0.8437, 0.9071], ["O", 0.4133, 0.2812, 0.7204], ["Si", 0.1146, 0.5412, 0.8365], ["O", 0.5678, 0.6262, 0.801], ["O", 0.172, 0.6542, 0.8213], ["Si", 0.9191, 0.735, 0.5804], ["O", 0.4028, 0.9599, 0.6501], ["O", 0.9873, 0.5397, 0.8276], ["O", 0.687, 0.5287, 0.5281], ["O", 0.1233, 0.2418, 0.938], ["O", 0.4148, 0.6029, 0.5651], ["O", 0.0469, 0.8779, 0.7652], ["O", 0.3267, 0.1308, 0.8499], ["O", 0.5622, 0.9203, 0.486], ["O", 0.8566, 0.8631, 0.9826], ["O", 0.9194, 0.0599, 0.5411], ["O", 0.9814, 0.0869, 0.9238], ["O", 0.2244, 0.8501, 0.809], ["O", 0.9203, 0.7026, 0.9437], ["O", 0.6496, 0.4343, 0.8696], ["O", 0.3136, 0.6804, 0.6252], ["Si", 0.827, 0.6228, 0.6588], ["Si", 0.5633, 0.4657, 0.6556], ["Si", 0.1184, 0.8551, 0.726], ["O", 0.3874, 0.1082, 0.5914], ["N", 0.8567, 0.4928, 0.6481], ["Si", 0.3007, 0.8681, 0.5239], ["Si", 0.8619, 0.0261, 0.6585], ["O", 0.0108, 0.3337, 0.7741], ["O", 0.1612, 0.337, 0.4938], ["O", 0.977, 0.2662, 0.8803], ["O", 0.717, 0.6211, 0.7471], ["Si", 0.8472, 0.2415, 0.8745], ["N", 0.9231, 0.5448, 0.5069], ["Si", 0.5091, 0.2506, 0.6887], ["O", 0.8077, 0.3206, 0.8383], ["O", 0.0272, 0.6723, 0.564], ["O", 0.7398, 0.6687, 0.4889], ["Si", 0.9673, 0.1694, 0.6929]]}, "definitions": "The barrier for holes is the channel's valence edge less the insulator's, and that for electrons is the insulator's conduction edge less the channel's. By our own rule, the glass's valence edge passes over one filled level for every 20 anions, which in oxides usually puts it 0.2 to 0.7 eV under the highest, and with nitrogen can put it further. Its conduction edge passes over up to as many empty levels that are spread over fewer than ten atoms.", "run_times": ["r²SCAN and HSE06 on the channel's crystal in our DFT code (8 atoms): 52 s on 16 vCPUs (AMD EPYC).", "melt, quench and vibrations of the glass with PET-MAD, 6 runs (121 atoms): 1,526 to 1,768 s each on 4 vCPUs (Intel Xeon).", "r²SCAN relaxation of the glass in our DFT code, 6 runs (121 atoms): 119 to 493 s each on 16 vCPUs (AMD EPYC, Intel Xeon).", "levels of the glass in our DFT code, once with HSE06 and twice with dielectric-dependent PBE0, 6 runs (121 atoms): 172 to 542 s each on 16 vCPUs (AMD EPYC, Intel Xeon).", "melt and quench of the insulator on the channel with PET-MAD, 10 runs (279 atoms): 691 to 1,629 s each on 16 vCPUs (AMD EPYC, Intel Xeon).", "r²SCAN relaxation of the stack in our DFT code, 10 runs (279 atoms): 286 to 917 s each on 16 vCPUs (AMD EPYC, Intel Xeon)."]}